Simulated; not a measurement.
{"material": "amorphous SiO₂/largely crystalline HfO₂ with an oxide layer of 75% Tm and 25% In", "family": "dipole layers between amorphous silica and largely crystalline hafnia", "design": {"dopant": "Tm", "codopant": "In", "share": 25}, "added_cations_1e14_per_cm2": {"In": 1.81, "Tm": 5.44}, "method": "Learned potentials made this structure. NEP89 quenched the two films, and PET-MAD relaxed them, and then, with every mass set to 25 u, melted the middle of the stack at 5000 K, held it at 3200 K for 4.5 ps, cooled it to 1400 K in 9 ps and then to 100 K, and relaxed it. r²SCAN in our DFT code at 500 eV (PAW, Γ point, dipole correction) then relaxed it for up to 12 steps, towards 0.12 eV/Å. Atoms tagged 0 stayed where the potentials put them, and those tagged 2 moved as one body. The undoped stacks' and crystalline oxides' values were calculated beforehand in our DFT code, with the same PAW files. A threshold shift is the vacuum step of a blank, which is the same stack with a layer of HfO₂, less this stack's. The learned potential is poor for open 4f shells, so it melted Lu in place of Tm, and only the DFT relaxation tells the two apart. There Tm is trivalent, with its 4f electrons held in the core, so their levels are left out of the gap.", "check_against_measurements": "This method missed its check: for six elements, differences between mean shifts were 0.32 V off, where 0.25 was allowed and predicting no change gives 0.44. That supports a large change's direction, and not its size. The other quantities are unchecked. No measured shift was compared for In. No measured shift was compared for Tm.", "limits": "There is no silicon channel, gate metal or fixed charge, and the layer was put at the interface by hand. The potentials have no explicit long-range electrostatics. PET-MAD's energies favour large dipoles more than r²SCAN's do, so it probably exaggerates differences between layers. The slab's free faces can set its gap. The melt's height is fixed by an assumed volume for each oxide, which the added thickness mostly repeats.", "note": "This is one small glass. Its step scatters from glass to glass by 0.6 to 1.2 V, depending on the layer, so only the mean of many is a prediction. A state's shares are as our DFT code divides it among the atoms, and another division would give other shares.", "caution": "Some of these results are doubtful; see the notes after them.", "zero_of_the_shifts": "The blank only adds HfO₂ to HfO₂, which should shift nothing, yet its vacuum step lies 0.26 ± 0.05 V from that of the stack with no layer, for an unknown cause. So the zero of these shifts is unsure by about that much, and those from the blank were mostly more negative than the measured ones. This layer's mean shift is negative from the blank and positive from the stack with no layer, so the calculation doesn't show which way it moves a threshold.", "threshold_shift_of_all_cells_V": {"mean": -0.171, "standard_error": 0.075, "cells": 128, "mean_from_the_stack_with_no_layer": 0.094}, "r2SCAN": {"vacuum_step_hafnia_less_silica_eV": -1.159, "slab_gap_eV": 3.297, "highest_filled_state_shares": {"Si": 0.0, "O": 0.95, "Hf": 0.05, "Tm": 0.0, "In": 0.0}, "lowest_empty_state_shares": {"Si": 0.0, "O": 0.46, "Hf": 0.26, "Tm": 0.01, "In": 0.26}, "threshold_shift_V": -0.002, "largest_force_left_eV_per_angstrom": 0.116, "dopants": {"In": {"effective_coordination_number": 4.25, "oxygen_bond_angstrom": 2.102, "share_of_its_oxygens_on_Si": 0.11, "share_of_its_oxygens_on_Hf": 0.89}, "Tm": {"effective_coordination_number": 5.71, "oxygen_bond_angstrom": 2.246, "share_of_its_oxygens_on_Si": 0.45, "share_of_its_oxygens_on_Hf": 0.76}}, "Si_O_Si_bridges": 41, "oxygens_on_one_Si": 14, "O_O_bonds": 0}, "structure_from_the_learned_potentials": {"cell_angstrom": [10.5, 10.5, 29.0], "elements": "Si Si O O Si O Si O Si Si O O O O O O Si O O Si O O Si O O O O O Si O O O O Si O O Si Si O O Si O Si Si O O Si Si O O O O O O Si O O O O O O O Si O O Si O Si Si O O Si O O O O O O Hf O Hf O O O Hf O O O O O O O Hf O O Hf O O O Hf O Hf Hf Hf Hf O Hf O Hf Hf O Hf O O O O O Hf O O Hf Hf O O Hf Hf O O O O O O O O O Hf Hf O O O Hf O Hf Hf Tm O In Tm O Tm Tm Tm O O O O In O O O Tm O O O", "tags": "01010000111000011101111001001111111001100001110001010110001110011110111022211112211121111122122211112122122121122121211221212111121112221121111211111111111111111111", "positions_angstrom": [[4.026, 0.804, 6.148], [4.459, 5.22, 16.061], [7.85, 9.579, 5.302], [8.754, 4.584, 11.898], [6.425, 9.243, 6.06], [7.815, 1.216, 8.516], [9.622, 6.257, 5.977], [5.628, 2.714, 8.795], [4.809, 7.115, 11.902], [2.661, 2.626, 10.719], [1.552, 2.856, 11.85], [0.784, 2.546, 5.457], [5.471, 4.987, 5.508], [0.204, 5.222, 5.277], [9.85, 6.064, 7.596], [5.71, 8.193, 11.012], [6.889, 1.966, 9.638], [2.055, 9.883, 9.533], [6.724, 6.075, 7.569], [6.96, 5.786, 9.096], [10.333, 4.302, 9.686], [3.785, 1.701, 11.434], [8.889, 4.02, 10.376], [9.876, 7.841, 5.63], [8.093, 5.905, 5.468], [4.262, 8.071, 13.142], [2.8, 4.302, 5.396], [1.184, 4.244, 7.47], [8.12, 7.818, 13.85], [0.138, 0.036, 11.285], [1.507, 6.214, 9.294], [2.123, 1.94, 9.353], [6.19, 1.074, 10.838], [4.682, 4.055, 9.098], [5.558, 5.275, 9.719], [3.598, 0.368, 7.681], [8.024, 10.09, 8.425], [1.882, 6.62, 10.856], [5.704, 5.951, 12.551], [4.524, 2.376, 5.992], [1.084, 0.961, 5.76], [5.212, 10.276, 5.676], [9.383, 9.387, 5.872], [7.297, 8.267, 10.774], [8.109, 2.592, 10.538], [2.472, 9.977, 12.251], [1.238, 4.073, 5.858], [2.177, 0.593, 8.47], [4.113, 4.438, 7.649], [4.905, 0.092, 13.09], [6.049, 7.687, 5.661], [3.501, 6.795, 11.003], [2.629, 0.649, 5.279], [7.965, 9.519, 9.958], [5.204, 1.374, 12.102], [6.734, 9.429, 7.662], [9.28, 9.691, 7.477], [1.032, 0.646, 7.348], [7.961, 4.565, 9.166], [3.493, 3.91, 10.174], [1.312, 5.662, 11.976], [10.432, 10.447, 5.179], [4.257, 4.004, 6.091], [8.054, 8.376, 12.224], [0.411, 5.966, 15.217], [1.413, 9.633, 11.006], [7.677, 6.961, 9.922], [0.467, 5.274, 8.49], [3.621, 9.561, 13.299], [6.828, 8.334, 14.59], [1.138, 8.056, 11.096], [6.55, 6.152, 5.975], [5.415, 9.953, 23.01], [7.88, 8.534, 21.667], [2.865, 10.077, 23.123], [9.38, 2.511, 17.259], [3.52, 6.293, 15.292], [0.134, 1.286, 21.166], [9.133, 2.114, 15.19], [10.388, 10.105, 23.166], [9.716, 1.53, 22.813], [0.218, 3.161, 14.395], [0.048, 8.119, 21.015], [5.775, 6.129, 16.42], [9.484, 4.868, 22.68], [5.3, 10.361, 15.984], [8.682, 10.064, 18.768], [0.076, 5.427, 17.772], [5.6, 3.607, 18.746], [0.075, 5.188, 20.986], [2.976, 6.734, 23.05], [7.905, 4.682, 21.496], [4.555, 1.73, 19.121], [0.48, 3.193, 22.959], [8.349, 6.56, 23.141], [6.636, 10.138, 21.44], [0.468, 8.184, 17.142], [8.205, 1.48, 13.578], [5.27, 5.166, 21.035], [9.205, 5.585, 16.176], [5.444, 1.478, 21.204], [3.85, 8.28, 19.112], [4.12, 8.417, 22.561], [1.81, 3.189, 21.434], [5.14, 1.905, 15.215], [2.632, 8.444, 21.147], [1.521, 10.14, 21.516], [5.062, 3.937, 15.284], [4.172, 1.23, 22.814], [7.084, 10.311, 17.23], [2.467, 6.684, 19.312], [9.542, 8.209, 22.718], [0.289, 6.62, 23.022], [3.764, 10.36, 18.79], [2.71, 4.982, 21.206], [7.834, 6.815, 19.831], [5.697, 1.921, 23.821], [3.976, 4.94, 19.335], [9.492, 8.669, 14.17], [8.567, 3.14, 23.522], [6.846, 6.509, 21.623], [9.759, 4.407, 19.274], [7.955, 1.05, 22.092], [0.76, 3.16, 19.531], [4.239, 5.118, 22.715], [10.469, 9.601, 15.761], [6.146, 8.63, 17.745], [3.341, 8.394, 17.174], [5.064, 6.673, 19.001], [3.396, 3.194, 22.884], [1.036, 10.018, 19.555], [5.202, 8.71, 20.792], [3.484, 4.904, 17.355], [5.468, 6.946, 22.997], [2.65, 1.326, 21.292], [1.603, 6.644, 21.452], [6.932, 6.762, 18.068], [6.504, 1.015, 18.753], [5.928, 4.473, 23.501], [3.308, 3.108, 19.779], [3.171, 0.047, 16.679], [8.596, 2.748, 19.643], [7.382, 2.9, 18.056], [6.757, 2.987, 22.582], [10.319, 1.275, 18.864], [5.692, 2.517, 13.164], [1.631, 1.85, 13.625], [9.185, 10.384, 12.726], [8.421, 7.27, 16.812], [1.832, 6.487, 16.824], [4.944, 8.069, 15.526], [10.457, 5.002, 13.312], [3.205, 1.489, 14.856], [8.311, 4.024, 15.074], [1.197, 0.361, 16.852], [0.167, 0.495, 14.246], [10.066, 8.576, 18.964], [8.021, 4.844, 17.899], [8.446, 6.241, 13.992], [6.96, 1.866, 16.291], [6.995, 4.466, 13.344], [8.816, 0.028, 16.138], [4.138, 1.835, 17.149], [3.071, 9.411, 14.821]]}, "structure_after_r2SCAN": {"cell_angstrom": [10.5, 10.5, 29.0], "elements": "Si Si O O Si O Si O Si Si O O O O O O Si O O Si O O Si O O O O O Si O O O O Si O O Si Si O O Si O Si Si O O Si Si O O O O O O Si O O O O O O O Si O O Si O Si Si O O Si O O O O O O Hf O Hf O O O Hf O O O O O O O Hf O O Hf O O O Hf O Hf Hf Hf Hf O Hf O Hf Hf O Hf O O O O O Hf O O Hf Hf O O Hf Hf O O O O O O O O O Hf Hf O O O Hf O Hf Hf Tm O In Tm O Tm Tm Tm O O O O In O O O Tm O O O", "tags": "01010000111000011101111001001111111001100001110001010110001110011110111022211112211121111122122211112122122121122121211221212111121112221121111211111111111111111111", "positions_angstrom": [[4.026, 0.804, 6.148], [4.526, 5.218, 15.727], [7.85, 9.579, 5.302], [8.689, 4.662, 11.808], [6.425, 9.243, 6.06], [7.815, 1.216, 8.516], [9.622, 6.257, 5.977], [5.628, 2.714, 8.795], [4.775, 7.245, 11.808], [2.608, 2.695, 10.626], [1.479, 2.944, 11.724], [0.784, 2.546, 5.457], [5.471, 4.987, 5.508], [0.204, 5.222, 5.277], [9.85, 6.064, 7.596], [5.67, 8.268, 10.862], [6.884, 1.963, 9.609], [2.077, 9.828, 9.446], [6.724, 6.075, 7.569], [6.976, 5.769, 9.085], [10.326, 4.313, 9.685], [3.734, 1.746, 11.307], [8.861, 4.023, 10.33], [9.876, 7.841, 5.63], [8.093, 5.905, 5.468], [4.27, 8.236, 13.05], [2.8, 4.302, 5.396], [1.184, 4.244, 7.47], [8.156, 7.964, 13.822], [0.09, 0.077, 11.034], [1.509, 6.242, 9.242], [2.083, 1.965, 9.292], [6.163, 1.007, 10.738], [4.691, 4.063, 9.087], [5.587, 5.256, 9.734], [3.598, 0.368, 7.681], [8.024, 10.09, 8.425], [1.873, 6.68, 10.785], [5.672, 6.122, 12.509], [4.524, 2.376, 5.992], [1.084, 0.961, 5.76], [5.212, 10.276, 5.676], [9.383, 9.387, 5.872], [7.267, 8.268, 10.725], [8.086, 2.594, 10.532], [2.425, 10.045, 12.07], [1.238, 4.073, 5.858], [2.177, 0.593, 8.47], [4.113, 4.438, 7.649], [4.829, 0.198, 13.005], [6.049, 7.687, 5.661], [3.478, 6.939, 10.908], [2.629, 0.649, 5.279], [7.991, 9.512, 9.951], [5.156, 1.416, 11.943], [6.734, 9.429, 7.662], [9.28, 9.691, 7.477], [1.032, 0.646, 7.348], [7.96, 4.529, 9.085], [3.464, 3.97, 10.123], [1.393, 5.683, 11.9], [10.432, 10.447, 5.179], [4.257, 4.004, 6.091], [7.92, 8.432, 12.207], [0.41, 5.997, 14.972], [1.353, 9.639, 10.875], [7.686, 6.934, 9.936], [0.467, 5.274, 8.49], [3.513, 9.677, 13.178], [7.017, 8.644, 14.711], [1.052, 8.072, 11.04], [6.55, 6.152, 5.975], [5.407, 9.888, 22.644], [7.873, 8.469, 21.301], [2.858, 10.011, 22.757], [9.436, 2.68, 17.046], [3.573, 6.284, 14.97], [0.138, 1.218, 20.806], [9.177, 2.13, 15.001], [10.38, 10.039, 22.8], [9.709, 1.465, 22.447], [0.266, 3.217, 14.286], [-0.002, 7.989, 20.636], [5.847, 6.15, 16.067], [9.476, 4.802, 22.314], [5.228, 10.346, 15.699], [8.588, 9.95, 18.493], [0.111, 5.486, 17.521], [5.622, 3.579, 18.456], [0.099, 5.035, 20.62], [2.969, 6.669, 22.685], [7.897, 4.617, 21.13], [4.587, 1.684, 18.838], [0.473, 3.128, 22.594], [8.342, 6.494, 22.775], [6.629, 10.073, 21.074], [0.59, 8.247, 16.787], [8.158, 1.511, 13.445], [5.275, 5.078, 20.686], [9.223, 5.632, 15.96], [5.437, 1.412, 20.838], [3.865, 8.242, 18.781], [4.112, 8.351, 22.195], [1.802, 3.124, 21.068], [5.206, 1.848, 14.945], [2.625, 8.378, 20.781], [1.514, 10.074, 21.151], [5.203, 3.945, 14.986], [4.164, 1.165, 22.448], [7.177, 10.202, 16.889], [2.5, 6.629, 18.928], [9.534, 8.144, 22.352], [0.282, 6.554, 22.656], [3.731, 10.35, 18.512], [2.702, 4.916, 20.84], [7.863, 6.793, 19.521], [5.69, 1.855, 23.456], [3.984, 4.881, 18.997], [9.58, 8.751, 13.952], [8.56, 3.074, 23.156], [6.838, 6.443, 21.257], [9.818, 4.235, 18.87], [7.948, 0.984, 21.726], [0.798, 3.002, 19.145], [4.232, 5.052, 22.349], [10.7, 9.685, 15.439], [6.101, 8.595, 17.452], [3.389, 8.373, 16.855], [5.089, 6.622, 18.711], [3.388, 3.129, 22.518], [0.958, 9.866, 19.221], [5.197, 8.664, 20.434], [3.564, 4.869, 17.006], [5.461, 6.881, 22.632], [2.642, 1.26, 20.926], [1.596, 6.578, 21.087], [6.926, 6.736, 17.799], [6.499, 0.936, 18.386], [5.92, 4.407, 23.136], [3.316, 3.062, 19.435], [3.199, 0.102, 16.466], [8.557, 2.66, 19.361], [7.37, 2.851, 17.786], [6.749, 2.922, 22.216], [10.33, 1.12, 18.499], [5.695, 2.585, 12.92], [1.66, 1.946, 13.481], [9.118, 10.466, 12.476], [8.552, 7.36, 16.76], [1.883, 6.499, 16.523], [4.977, 8.091, 15.304], [10.452, 4.987, 13.134], [3.243, 1.562, 14.649], [8.372, 4.064, 14.846], [1.235, 0.516, 16.632], [0.159, 0.61, 13.934], [9.925, 8.378, 18.545], [7.996, 4.834, 17.596], [8.346, 6.37, 13.968], [7.05, 1.787, 16.003], [6.906, 4.554, 13.303], [9.057, 0.087, 16.006], [4.218, 1.852, 16.87], [2.789, 9.511, 14.626]]}, "notes_on_the_results": {"known_limit": "Where our DFT code holds a lanthanide's 4f shell in the core, it uses pslibrary's PAW files with an added f projector. That projector was set by agreement with VASP, so a repeat in VASP isn't wholly independent. "}, "run_times": ["melt and quench of 2 cells with the learned potential PET-MAD, 64 runs (164 atoms): 2,062 to 6,628 s each on 4 vCPUs (AMD EPYC, Intel Xeon).", "r²SCAN relaxation in our DFT code, 128 runs (164 atoms): 166 to 1,168 s each on 16 vCPUs (AMD EPYC, Intel Xeon).", "HSE06 single point in our DFT code, 4 runs (164 atoms): 522 to 1,091 s each on 16 vCPUs (AMD EPYC, Intel Xeon)."]}